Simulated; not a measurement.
{"film": "amorphous In–Ta oxide (In:Ta = 5:1)", "defect": "an oxygen vacancy", "method": "Plane-wave PAW DFT in our DFT code, at the one k-point (¼, ¼, ¼) and at the film's own fixed lattice. r²SCAN found the structures, with the middle of a smooth cutoff at 330 eV in the searches and then at 540 eV. HSE06, DD-PBE0 and HISS are single points at those structures, at 510 eV. DD-PBE0 has 1/ε∞ = 0.243 of exact exchange, by the film's calculated ε∞, and HISS is a double range-separated hybrid. An even number of electrons was relaxed without spin, and then tested for a lower magnetic state in r²SCAN, but in the hybrids' single points only at saddles with a narrow gap, and where Ta has about a fifth or more of r²SCAN's highest filled level. \"HSE06, relaxed\" is no single point, but has each structure converged again in HSE06. At each charge DFT relaxed starting structures about the site, and for a full shell that stayed there a learned potential proposed more. The lowest form at the site was taken, which needn't be the lowest in the cell. Where hops were searched, it then settled, step by step, into any lower minimum that it reaches with its electrons kept, either over less than 0.2 eV or, if that minimum is no hop away, by a way no higher than its lowest hop. Values are for the settled form unless they say otherwise. No search was made for single electrons on one or two Ta ions, which r²SCAN may not hold. A vacancy lies at that O site of the perfect film which is left over when all O are matched to those by the least movement, so it can move while trapped electrons stay on some of the same metals. An ionised one often settles at another site, and its main level then includes that move. Annealing, which wasn't done, would let an ionised one find lower sites and the glass close up further about it, and so raise its levels. Where no other start held two electrons, some moved metals or an O by 1 to 3 Å to make room for them, and how fast such a form arises is unknown. A formation energy has the Fermi level at the conduction edge, counts O from ½O₂ and H from ½H₂ at rest, and has Kumagai and Oba's correction for a charge's images. A level (q/q′) is the Fermi level at which those charges tie. Levels are counted from the same method's conduction edge in the perfect cell, with its atoms at rest, so a negative one is in the gap and a positive one in the band. A hop moves an O or H by over 1.5 Å to another site, or changes what an H is bonded to. It keeps any trapped electrons at every minimum and saddle on its way, and in r²SCAN has a barrier back of at least 0.15 eV. Its barrier is r²SCAN's highest saddle over the start, with no zero-point energy or correction for images. Where it has several, those within 0.1 eV of that one were tested too, and some lower ones, as where its prefactor is large. Its rate adds the waiting time over any of them that lengthens the wait by a quarter or more in some method. An untested one may still be the slowest. A rate is along that one way, and counts no time in any minimum but the start. A hop's end may fall further. A single hop may be undone, so these aren't the activation energies of diffusion. Rates are from harmonic transition-state theory with quantum modes and no thermal expansion, times Skodje and Truhlar's tunnelling factor for a parabolic barrier. A prefactor is one saddle's rate divided by exp(−barrier/kT), so it includes the zero-point energy, which the barrier leaves out. Every method's rate has r²SCAN's prefactor, in which any other mode within 15 cm⁻¹ of zero counts as 15. A site that has no such form, as one that traps nothing, has no value. A hop is a site's lowest of its sort in r²SCAN, even where the defect would sooner ionise. A site has no value where none of that sort was converged, and may have none where its search suggests a lower one, so those that have one needn't be typical. Nor has it one in a method in which the hop is shallow, with a filled level at its start or a counted saddle over the conduction edge or within 0.3 eV of it. Two sites of a cell that give the same values, as where they lead to one form, count once. Each quantity is over the sites that have it in all the methods shown, and a method that lacks over a fifth of its sites isn't shown. Sites are grouped by the metals about the vacant site, the hydroxyl's O or the hydride, and for a level about the O that was taken out.", "film's_making": "The film is modelled by 6 cubic and periodic cells of 160 atoms, with no surface and no hydrogen of their own. They're fully oxidised (In at +3, Ta at +5), so no cation dopes them, and they have no carriers. A learned potential cooled each from a melt, at 30 K/ps from 1,900 to 700 K, at no pressure. Its cations began mixed at random, and cells so small can't show whether they would separate. r²SCAN relaxed the cells to zero pressure, though a cube keeps a shear stress, mostly of 1 to 2 GPa, and aged them: it put a vacancy (neutral, and +2) or a proton at each O, or a hydride beside each metal atom, relaxed, undid that and relaxed again, and kept forms that were over 0.04 eV lower with no O–O or metal–metal bond. A wider search can still find lower ones. A sputtered or ALD film isn't made so, and its structure may differ.", "known_errors": {"levels": "A random sample of defects was repeated, across some tens of amorphous oxides of In or Sn with various other cations. At the same structures, 34 r²SCAN levels differed in VASP by 0.03 eV, and 70 formation energies by 0.05 (root mean squares; 2 and 4% of the gap). From each method's conduction edge, 136 levels lay on average 0.53 eV higher in r²SCAN than in the RPA with G₀W₀'s edge, and 0.38 higher in HSE06 (20 and 14% of G₀W₀'s gap). DD-PBE0's and HISS's differed from the RPA's by 2 and 4% of it (root mean squares), though their gaps are 19 and 23% wider. None of those was a one-electron level, or that of a hydroxyl's own search. The following tests are of the same methods in amorphous In–Ga–Zn oxides, and not in this film. At 34 sites r²SCAN's search was repeated with twice the effort and another seed. Of their 60 forms, 49 kept their energy within 0.05 eV. Seven came out lower, by up to 0.4 eV (about 30% of r²SCAN's gap), and four higher, by up to 0.75. Forms in five compositions were relaxed again in cells eight times as large, in r²SCAN at the lower cutoff and with no new search. Some bare vacancies then gave their electrons to the band, and fell by 0.4 to 1.5 eV (30% of r²SCAN's gap or more), so the small cell can hold forms that a film wouldn't. They were all three neutral ones whose filled level lay within 0.3 eV of the conduction edge, three of 13 from there to 0.7, and seven of nine at +1 within 0.6, but none of 13 deeper forms. With electrons kept at the defect, 39 levels moved by 0.05 eV (root mean square; 4% of that gap), and 81 formation energies by 0.06, but 20 others, in which more than five atoms move over 0.5 Å, by 0.18 (15%). Where the ionised vacancy barely stays at its site, how far it settles depends on the search. ", "hops": "A random sample of defects was repeated, across some tens of amorphous oxides of In or Sn with various other cations. At the same structures, 55 r²SCAN barriers differed in VASP by 0.04 eV (root mean square; 5% of their mean). Against the RPA at the same structures, 227 barriers differed by 14% of their mean in r²SCAN, 8% in HSE06, 7% in DD-PBE0 and 18% in HISS (root mean squares). On average r²SCAN's were 7% lower, and HISS's 7% higher. The following tests are of the same methods in amorphous In–Ga–Zn oxides, and not in this film. At 34 sites r²SCAN's search was repeated with twice the effort and another seed. Of their 50 lowest barriers, 37 stayed within 0.05 eV. The rest moved by a median of 24%, and three several-fold, mostly as the defect began in another form. At the full cutoff and with opposite finite differences, 12 hops' r²SCAN prefactors moved by 0.08 of a decade (root mean square; 20%), but the harmonic approximation itself wasn't tested. Converged again in cells eight times as large, in r²SCAN at the lower cutoff, 61 barriers moved by 0.10 eV (root mean square; 12% of their mean), and most where the defect rearranges the film widely. Nine more had saddles whose filled level lay over r²SCAN's conduction edge or within 0.3 eV of it, and at least four of those ionised. Even with their electrons kept at the defect, the nine fell by 25% on average (17% in HSE06 at those structures), and two by over 75%. "}, "lab_check": {"levels": "Nothing that this method gives for defects in this film has been checked against measurements. Against six measured amorphous oxides with Sn or Mg, HSE06's gaps were on average 31% too narrow, and HISS's and DD-PBE0's 12 and 15% off (root mean squares). What follows is of the same method in oxides of In, Ga and Zn alone. We found no measured thermodynamic level or formation energy of this defect in an amorphous film, so those and their trends with composition are unchecked. In crystalline ZnO, each method makes the vacancy deep, with no stable +1 charge, as is observed. Its filled level's depth there was 32% (1.0 eV) less than its absorption peak's energy in HSE06, which misses our bar of 0.8 eV, and 9 to 11% less in DD-PBE0 and HISS. With no bar set, 53 neutral vacancies' filled levels in amorphous InGaZnO₄ were compared with the mean optical depths of states in two sorts of transistor, which were put down to vacancies only by comparison with DFT. On average HSE06's were 17 and 31% too shallow, DD-PBE0's 36 and 13% too deep, and HISS's within 15%. HSE06's gap of amorphous InGaZnO₄ is 21% under measured ones, and DD-PBE0's and HISS's are 8 to 9% over.", "hops": "Nothing that this method gives for defects in this film has been checked against measurements. Against six measured amorphous oxides with Sn or Mg, HSE06's gaps were on average 31% too narrow, and HISS's and DD-PBE0's 12 and 15% off (root mean squares). What follows is of the same method in oxides of In, Ga and Zn alone. We found no measured barrier or rate that is known to be this defect's, so these values are unchecked. Models of films' anneals and transistors' drift that were built on like calculations have missed their tests against measurements."}, "density_g/cm³": 7.25, "sites": "12 in 6 cells, each chosen at random, apart from its cell's others", "of_which_are_in_a_lower_form_of_their_cell,_to_which_the_defect_led,_and_needn't_be_typical": 4, "mean_gap_eV": {"r²SCAN": 1.64, "HSE06": 2.62, "DD-PBE0": 3.27, "HISS": 3.55, "HSE06, relaxed": 2.69}, "sites_that_trap_no_further_electrons_in_r²SCAN,_which_alone_searched_them": 0, "other_sites_by_their_stable_charge_at_the_conduction_edge,_before_any_hop": {"r²SCAN": {"+2": 10, "0": 2}, "HSE06": {"+2": 9, "0": 3}, "DD-PBE0": {"+2": 6, "0": 6}, "HISS": {"+2": 7, "0": 5}, "HSE06, relaxed": {"+2": 8, "0": 3}}, "sites_whose_lowest_way_out_found_in_r²SCAN_is_to_ionise,_by_charge": {"0": 12}, "the level (+2/0) from the conduction edge, in eV": {"sites": 11, "mean": {"r²SCAN": 0.48, "HSE06": 0.32, "DD-PBE0": 0.03, "HISS": 0.06, "HSE06, relaxed": 0.29}, "standard_deviation": {"r²SCAN": 0.5, "HSE06": 0.53, "DD-PBE0": 0.53, "HISS": 0.57, "HSE06, relaxed": 0.53}, "least": {"r²SCAN": -0.21, "HSE06": -0.44, "DD-PBE0": -0.74, "HISS": -0.83, "HSE06, relaxed": -0.47}, "most": {"r²SCAN": 1.32, "HSE06": 1.15, "DD-PBE0": 0.85, "HISS": 0.95, "HSE06, relaxed": 1.13}, "HSE06's_mean_by_the_metals": {"In2Ta": "0.63 at 5 sites", "In3": "-0.30 at 3 sites"}, "note": "At 1 of the film's sites the form at charge 0 lies over 1 eV above another trap that its search found, and such sites raise the mean. At 1 of those 11 sites it rests on a form that is shallow in r²SCAN, with a filled level over the conduction edge or within 0.3 eV of it, and half or more of such forms ionised in a larger cell of an In–Ga–Zn oxide."}, "the level (+2/0) from the conduction edge once each charge has made the most downhill of its lowest few hops, if any, in eV": {"sites": 10, "mean": {"r²SCAN": 0.46, "HSE06": 0.3, "DD-PBE0": 0.01, "HISS": 0.04, "HSE06, relaxed": 0.26}, "standard_deviation": {"r²SCAN": 0.45, "HSE06": 0.5, "DD-PBE0": 0.49, "HISS": 0.57, "HSE06, relaxed": 0.5}, "least": {"r²SCAN": -0.2, "HSE06": -0.4, "DD-PBE0": -0.7, "HISS": -0.81, "HSE06, relaxed": -0.44}, "most": {"r²SCAN": 1.39, "HSE06": 1.3, "DD-PBE0": 0.99, "HISS": 1.09, "HSE06, relaxed": 1.26}, "HSE06's_mean_by_the_metals": {"In2Ta": "0.62 at 4 sites", "In3": "-0.26 at 3 sites"}, "note": "At 1 of the film's sites the form at charge 0 lies over 1 eV above another trap that its search found, and such sites raise the mean. At 1 of those 10 sites it rests on a form that is shallow in r²SCAN, with a filled level over the conduction edge or within 0.3 eV of it, and half or more of such forms ionised in a larger cell of an In–Ga–Zn oxide."}, "the level (+2/0) from the conduction edge with both charges at the chosen site, before any settling elsewhere, in eV": {"sites": 8, "mean": {"r²SCAN": 0.11, "HSE06": -0.06, "DD-PBE0": -0.36, "HISS": -0.37, "HSE06, relaxed": -0.09}, "standard_deviation": {"r²SCAN": 0.37, "HSE06": 0.4, "DD-PBE0": 0.4, "HISS": 0.44, "HSE06, relaxed": 0.4}, "least": {"r²SCAN": -0.26, "HSE06": -0.44, "DD-PBE0": -0.75, "HISS": -0.83, "HSE06, relaxed": -0.47}, "most": {"r²SCAN": 0.86, "HSE06": 0.76, "DD-PBE0": 0.46, "HISS": 0.5, "HSE06, relaxed": 0.74}, "HSE06's_mean_by_the_metals": {"In2Ta": "0.07 at 4 sites", "In3": "-0.30 at 3 sites"}, "note": "At 1 of the film's sites the form at charge 0 lies over 1 eV above another trap that its search found, and such sites raise the mean."}, "the formation energy at charge +2, in eV": {"sites": 12, "mean": {"r²SCAN": 2.58, "HSE06": 2.67, "DD-PBE0": 3.28, "HISS": 3.68, "HSE06, relaxed": 2.74}, "standard_deviation": {"r²SCAN": 0.71, "HSE06": 0.74, "DD-PBE0": 0.74, "HISS": 0.79, "HSE06, relaxed": 0.73}, "least": {"r²SCAN": 1.64, "HSE06": 1.84, "DD-PBE0": 2.44, "HISS": 2.83, "HSE06, relaxed": 2.0}, "most": {"r²SCAN": 3.73, "HSE06": 4.03, "DD-PBE0": 4.61, "HISS": 5.15, "HSE06, relaxed": 4.13}, "HSE06's_mean_by_the_metals": {"In2Ta": "2.74 at 4 sites", "In3": "3.05 at 4 sites", "In3Ta": "2.25 at 3 sites"}}, "the formation energy at charge 0, in eV": {"sites": 11, "mean": {"r²SCAN": 3.6, "HSE06": 3.39, "DD-PBE0": 3.39, "HISS": 3.87, "HSE06, relaxed": 3.38}, "standard_deviation": {"r²SCAN": 0.59, "HSE06": 0.6, "DD-PBE0": 0.6, "HISS": 0.64, "HSE06, relaxed": 0.61}, "least": {"r²SCAN": 2.82, "HSE06": 2.54, "DD-PBE0": 2.55, "HISS": 2.96, "HSE06, relaxed": 2.5}, "most": {"r²SCAN": 4.55, "HSE06": 4.36, "DD-PBE0": 4.34, "HISS": 5.1, "HSE06, relaxed": 4.36}, "HSE06's_mean_by_the_metals": {"In2Ta": "3.73 at 5 sites", "In3": "2.78 at 3 sites"}, "note": "At 1 of the film's sites the form at charge 0 lies over 1 eV above another trap that its search found, and such sites raise the mean. At 1 of those 11 sites it rests on a form that is shallow in r²SCAN, with a filled level over the conduction edge or within 0.3 eV of it, and half or more of such forms ionised in a larger cell of an In–Ga–Zn oxide."}, "the trapped electrons' Kohn–Sham level, where it's the highest filled one, at charge 0, from the conduction edge, in eV": {"sites": 11, "mean": {"r²SCAN": -0.75, "HSE06": -1.27, "DD-PBE0": -1.89, "HISS": -1.74, "HSE06, relaxed": -1.39}, "standard_deviation": {"r²SCAN": 0.41, "HSE06": 0.49, "DD-PBE0": 0.49, "HISS": 0.58, "HSE06, relaxed": 0.45}, "least": {"r²SCAN": -1.29, "HSE06": -1.9, "DD-PBE0": -2.53, "HISS": -2.5, "HSE06, relaxed": -2.04}, "most": {"r²SCAN": -0.24, "HSE06": -0.67, "DD-PBE0": -1.28, "HISS": -1.0, "HSE06, relaxed": -0.83}, "HSE06's_mean_by_the_metals": {"In2Ta": "-1.34 at 5 sites", "In3": "-1.43 at 3 sites"}, "note": "It leaves out any site whose level is buried in the valence band in one of these methods, and so may be too shallow. At 1 of those 11 sites it rests on a form that is shallow in r²SCAN, with a filled level over the conduction edge or within 0.3 eV of it, and half or more of such forms ionised in a larger cell of an In–Ga–Zn oxide."}, "the barrier of the lowest hop found at charge +2 (the vacancy moves), in eV": {"sites": 11, "mean": {"r²SCAN": 0.54, "HSE06": 0.56, "DD-PBE0": 0.56, "HISS": 0.61, "HSE06, relaxed": 0.57}, "standard_deviation": {"r²SCAN": 0.23, "HSE06": 0.3, "DD-PBE0": 0.3, "HISS": 0.41, "HSE06, relaxed": 0.29}, "least": {"r²SCAN": 0.23, "HSE06": 0.08, "DD-PBE0": 0.09, "HISS": -0.04, "HSE06, relaxed": 0.09}, "most": {"r²SCAN": 0.85, "HSE06": 0.94, "DD-PBE0": 0.93, "HISS": 1.22, "HSE06, relaxed": 0.92}, "HSE06's_mean_by_the_metals": {"In3": "0.57 at 4 sites", "In3Ta": "0.27 at 3 sites"}}, "log10 of the rate per second of the lowest hop found at charge +2 (the vacancy moves), at 100 °C": {"sites": 11, "mean": {"r²SCAN": 5.6, "HSE06": 5.3, "DD-PBE0": 5.3, "HISS": 4.6, "HSE06, relaxed": 5.2}, "standard_deviation": {"r²SCAN": 3.2, "HSE06": 3.9, "DD-PBE0": 3.8, "HISS": 5.0, "HSE06, relaxed": 3.8}}, "log10 of the rate per second of the lowest hop found at charge +2 (the vacancy moves), at 250 °C": {"sites": 11, "mean": {"r²SCAN": 7.7, "HSE06": 7.5, "DD-PBE0": 7.5, "HISS": 7.0, "HSE06, relaxed": 7.4}, "standard_deviation": {"r²SCAN": 2.4, "HSE06": 2.8, "DD-PBE0": 2.8, "HISS": 3.6, "HSE06, relaxed": 2.7}, "note": "At 1 of the 12 sites the hop is too fast for the theory in some method, and the mean takes its formula's rate all the same, up to kT/h."}, "log10 of the rate per second of the lowest hop found at charge +2 (the vacancy moves), at 400 °C": {"sites": 11, "mean": {"r²SCAN": 8.8, "HSE06": 8.7, "DD-PBE0": 8.7, "HISS": 8.3, "HSE06, relaxed": 8.6}, "standard_deviation": {"r²SCAN": 1.9, "HSE06": 2.2, "DD-PBE0": 2.2, "HISS": 2.7, "HSE06, relaxed": 2.1}, "note": "At 2 of the 12 sites the hop is too fast for the theory in some method, and the mean takes its formula's rate all the same, up to kT/h."}}